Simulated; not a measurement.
{"formula": "Fe6AlSn", "space_group": "P4/mmm", "property": "magnetic ground state among collinear orders", "method": {"name": "r²SCAN", "program": "dft", "known_error": "On metals of V to Ni other than oxides and halides in our tests, it told rightly whether a magnet has a net moment or is an antiferromagnet in 82 of 96, made strong magnets' net moments 14% too large on average, and gave moments to 13 of 22 that have no magnetic order. Its competing phases and elements may have used one too. Put on one zero, their energies agreed within 0.13 meV per atom in nine of ten, but about one magnetic run in fifty ended in another state."}, "notes": ["The moments are spins alone, and a site's is that within a sphere whose radius is about 0.4 of its atom's shortest bond.", "A label such as Fe1 counts that element's sites, in the structure's order.", "The values with spin–orbit coupling rest on a further run, with no atom moved and the spins started along c. All the others leave it out.", "Moments that are too large can reverse the polarisation's sign, as they do in iron.", "r²SCAN puts the magnetic metals Cr, Fe and Co too low in energy beside many of their compounds, so one that has been made can seem unstable, most of all where that element is among its competing phases. r²SCAN puts grey tin, the reference for Sn, about 0.1 eV per atom too far below white tin, the metal (against the real difference in Mehl et al., arXiv:2010.07168). So a metal's formation energy can be about 0.1 eV too high for each Sn atom, as our fit to measured intermetallics also finds, with a wide scatter. That changes its energy above the hull only where elemental Sn is a competing phase.", "In our tests r²SCAN made most magnetic metals' net moments too large, a few by over half. A weak moment can be several times too large, and even a large one may not be real."], "caution": "Some of these results are doubtful; see the notes after them.", "structure": {"cell": {"a": 3.92, "c": 6.76}, "sites": [["Fe", "1a", 0, 0, 0], ["Fe", "1d", 0.5, 0.5, 0.5], ["Fe", "4i", 0, 0.5, 0.2638], ["Al", "1b", 0, 0, 0.5], ["Sn", "1c", 0.5, 0.5, 0]], "relaxed_in": "r²SCAN", "starting_structure": "a calculated one from the Open Quantum Materials Database"}, "values": {"magnetic_order": "ferromagnetic", "kind_of_order_is_decided_in_this_method": true, "net_moment_μB_per_formula_unit": 15.2, "magnetisation_T": 1.71, "site_moments_μB": {"Fe1": 2.74, "Fe2": 2.68, "Fe3": 2.68, "Al": -0.13, "Sn": -0.08}, "spin_polarisation_at_fermi_level_percent": -33, "with_spin_orbit": {"sizes_of_spin_moments_μB": {"Fe": 2.71}, "net_spin_moment_μB_per_formula_unit": 15.37}, "without_it_on_the_same_k_points": {"sizes_of_spin_moments_μB": {"Fe": 2.71}, "net_spin_moment_μB_per_formula_unit": 15.39}, "list_of_orders": [{"order": "parallel spins", "energy_meV_per_magnetic_atom": 0}, {"order": "spins opposed in half of the Fe2–Fe3 pairs at 2.53 Å, none of the Fe1–Fe3 pairs at 2.65 Å and all of the Fe3–Fe3 pairs at 3.19 Å", "energy_meV_per_magnetic_atom": 79}, {"order": "spins opposed in 1/4 of the Fe2–Fe3 pairs at 2.53 Å, 1/4 of the Fe1–Fe3 pairs at 2.65 Å and none of the Fe3–Fe3 pairs at 3.19 Å", "energy_meV_per_magnetic_atom": 106}, {"order": "spins opposed in all of the Fe2–Fe3 pairs at 2.53 Å, none of the Fe1–Fe3 pairs at 2.65 Å and none of the Fe3–Fe3 pairs at 3.19 Å", "energy_meV_per_magnetic_atom": 198}]}, "ground_state": {"method": "r²SCAN", "program": "dft", "energy_above_hull_meV_per_atom": 86}, "notes_on_the_results": {"notes": ["By their coarse meshes of k-points, the list's energies can be several meV off.", "The polarisation is averaged over about 0.1 eV, and is negative since it favours the minority spin.", "The crystal's relaxation moved far from the starting structure.", "This is the lowest state found from 21 collinear starts. The list's distances and energies, per Fe, are from rougher runs with fewer k-points, on the structure relaxed from parallel spins. With the two compared states relaxed and with the full k-points, the best other state lies 64 meV per Fe higher. The best other state turns over less often than the simplest orders do, as with two layers up and two down. Against parallel spins, one of the simplest lies at +234 meV per Fe with the full k-points, and any that had only a rougher run may lie lower. The list leaves out further states, from +147 up."]}}